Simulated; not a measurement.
{"fragment": "SiH3", "formula": "SiH3", "covered_by": "Si*, 18 in the cell, or 11.8 a nm²", "face": "TaSi₂(10-12)", "about": "Part of a network of reactions for the thermal atomic layer deposition of TaSi2 on itself. The slab was cut from the crystal at rev-vdW-DF2's lattice (a = 4.800, c = 6.586 Å), and is 7.6 Å thick, with its lowest 52% of atoms held and Si outermost. In rev-vdW-DF2 it had the lowest surface energy of 24 endings of 6 low-index faces that aren't polar, each in its smallest cell, at chemical potentials midway between those of the film's equilibria with its two neighbouring solids. In rev-vdW-DF2's tests of this slab with Cl, CO and an adatom, a finer k-mesh than the energies' moved an energy of adsorption by up to 0.009 eV (0.6%), a wider cell (where the site was the same) by 0.01 eV (0.7%), and more held layers by 0.06 eV (3.8%), where the percentages are of those energies' mean size.", "method": "Plane-wave PAW DFT in our DFT code. rev-vdW-DF2 made the structures and vibrations, from starts that learned potentials proposed, and r²SCAN+rVV10, optB88-vdW and RPBE are single points on those structures. optB88-vdW is close kin to rev-vdW-DF2, so their agreement shows little. RPBE has no dispersion, so it binds large fragments too weakly, to the slab and to each other. A star marks what is adsorbed. Energies are electronic, with no zero-point energy unless they say so. PET-MAD ran with D3 dispersion. The slab is Ta27Si60, with its lowest 45 atoms held, in a cell of 1.53 nm² by 27.5 Å, with a dipole correction. Its k-mesh is 2×2 shifted for structures and 3×3 shifted for energies, which are extrapolated from a Gaussian smearing of 0.2 eV. Each energy had a search for lower electronic states. rev-vdW-DF2's also tested for a magnet, and the other methods have spin only where it found one. In a bond or a structure the slab's atoms are marked (s) and the layer's (l), and z is from the slab's highest atom under the layer alone. Atoms count as bonded within 1.22 times the sum of their covalent radii plus 0.1 Å, and hollows of different stacking aren't told apart. Wavenumbers are with the slab held still, so by the reduced mass the stretch of a bond to one of its atoms is too low, by up to about half where that atom is much the lighter. The layer is held still too, so the stretch of a heavy atom's bond to one of its light atoms can be several times too low. The layer serves as the surface. Its atoms stay near their places in the lowest arrangement found in which all touch the slab, and none of the slab's moves by over about 1.8 Å. Each energy is taken against that layer alone. Whatever the equation names is added to the whole layer. Whether such a layer would form, or last at a process's temperature, isn't tested here.", "the_layer_alone_in_rev-vdW-DF2": {"copies_by_their_bonds": {"Si to 1 Si and 1 Ta": 5, "Si to 3 Si and 1 Ta": 4, "Si to 2 Si and 2 Ta": 4, "Si to 1 Si": 2, "Si to 4 Si and 2 Ta": 1, "Si to 1 Si and 2 Ta": 1, "no bond to the slab": 1}, "contacts_of_bonding_length_between_copies": {"Si–Si": 20}, "it_rebuilds_the_face": "It moves atoms of the slab by up to about 1.6 Å."}, "known_errors": ["Against 9 binding energies of H, O and small molecules on Ru, Rh and Ir, derived from measurements, the mean absolute error was 0.33 eV (29% of the mean size) in rev-vdW-DF2, 0.49 (43%) in r²SCAN+rVV10, 0.33 (29%) in optB88-vdW and 0.29 (25%) in RPBE. In rev-vdW-DF2, all of them were too strong. RPBE's error is mostly that of NH₃ and two alkanes, which it binds too weakly or not at all. In rev-vdW-DF2, 7 differences between them of over 0.2 eV (0.61 on average) were 25% off, and 100% had the right sign. So rev-vdW-DF2 missed our pass mark (0.2 eV and 25%, with differences under 50% off and 85% right in sign). Trends between faces are barely tested. No measured case had a halogen, a precursor or a large ligand, or was on Mo or a compound.", "That check is of clean faces. Among spectators only two values were checked, water's binding among O on Ru and CO's barrier to burning among O on Rh (with 0.44 of a layer, against the measured 0.5), and the mean absolute error was 0.18 eV (20% of the mean size) in rev-vdW-DF2, 0.33 (37%) in r²SCAN+rVV10, 0.18 (21%) in optB88-vdW and 0.27 (30%) in RPBE. These are too few for a pass.", "A lower arrangement may exist. A fragment that is no step's reactant has seldom had such a start.", "Of 161 random states and tops on covered faces, a search twice as long from another seed found one lower by over 0.1 eV for 29 (18%), by 1.12 eV at most, and only a higher one for 25. It found one for 1 of the 2 that had none.", "In 14 random cases with no spin in the narrower cells, VASP's r²SCAN+rVV10 gave the saddles' heights over their two ends within 0.008 eV of this program's on average (1.0% of their mean size), and 0.04 eV at worst."], "search": "The learned potential PET-MAD relaxed 32 starts, and then 16 changes to the lowest. Another learned potential relaxed the lowest again, with more starts. DFT relaxed 4 of the proposed structures.", "reaction": "SiH4(g) → SiH3* + 0.5 H2(g)", "its_energy_eV": {"covered": {"rev-vdW-DF2": -0.83, "r²SCAN+rVV10": -0.99, "optB88-vdW": -0.85, "RPBE": -0.53, "range": "0.46 eV, 58% of their mean size (0.16 eV without RPBE)", "signs": "agree"}, "clean": {"rev-vdW-DF2": -0.89, "r²SCAN+rVV10": -0.98, "optB88-vdW": -0.83, "RPBE": -0.37}}, "rise_from_the_clean_face_eV": {"rev-vdW-DF2": 0.06, "r²SCAN+rVV10": -0.01, "optB88-vdW": -0.02, "RPBE": -0.16, "range": "0.22 eV, of values near zero (0.08 eV without RPBE)", "signs": "differ, but only by RPBE's"}, "in_rev-vdW-DF2": {"bonded": "Si to 1 Si", "bonded_on_the_clean_face": "Si to 1 Si and 1 Ta; H to 1 Ta", "bonds_to_the_slab_Å": {"Si1–Si(l)": [2.34]}, "own_bonds_Å": {"Si1–H2": 1.49, "Si1–H3": 1.49, "Si1–H4": 1.49}, "bader_charge_e": 0.16, "bader_charges_e": {"Si1": 2.08, "H2": -0.64, "H3": -0.64, "H4": -0.64}, "work_function_eV": {"the_layer_alone": 4.92, "with_it": 4.69}, "wavenumbers_cm-1": "51 62 92 288 485 488 829 905 908 2141 2157 2163", "structure_Å": "Si1 0.00 0.00 3.45; H2 1.43 -0.25 3.80; H3 -0.88 -0.53 4.53; H4 -0.23 1.47 3.28; Si(l) -0.51 -1.07 1.42"}, "run_times": ["a search for a fragment's layers with the learned potential PET-MAD (120 atoms): 3,167 s on 16 vCPUs (AMD EPYC).", "anneals by molecular dynamics, and relaxations with a learned potential, and not DFT (105 atoms): 94 s on one shared H100.", "relaxations with a learned potential, and not DFT, 2 runs (105 to 109 atoms): 2 to 11 s each on one shared H100.", "rev-vdW-DF2 relaxation of a slab in our DFT code, 9 runs (105 to 109 atoms): 73 to 769 s each on 16 vCPUs (AMD EPYC, Intel Xeon).", "rev-vdW-DF2 single point on a slab in our DFT code, with a search for lower electronic states, 4 runs (105 to 109 atoms): 32 to 617 s each on 16 vCPUs (AMD EPYC, Intel Xeon).", "a search for a fragment's poses with the learned potential PET-MAD (109 atoms): 223 s on 16 vCPUs (AMD EPYC).", "r²SCAN+rVV10 single point on a slab in our DFT code, with a search for lower electronic states, 2 runs (105 to 109 atoms): 393 to 628 s each on 16 vCPUs (Intel Xeon).", "optB88-vdW single point on a slab in our DFT code, with a search for lower electronic states, 2 runs (105 to 109 atoms): 74 to 123 s each on 16 vCPUs (AMD EPYC, Intel Xeon).", "RPBE single point on a slab in our DFT code, with a search for lower electronic states, 2 runs (105 to 109 atoms): 79 to 282 s each on 16 vCPUs (AMD EPYC, Intel Xeon).", "rev-vdW-DF2 force constants of an adsorbate by finite differences in our DFT code (109 atoms): 462 s on 16 vCPUs (AMD EPYC)."]}